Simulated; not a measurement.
{"formula": "BaAl2O4", "space_group": "Ama2", "property": "relaxed structure and formation energy", "method": {"name": "r²SCAN", "program": "dft", "known_error": "On oxides and halides in our tests, it missed measured formation enthalpies by 0.07 eV per atom and volumes by 1% on average. Its competing phases and elements may have used any of our builds. Put on one zero, their energies agreed within 0.13 meV per atom in nine of ten, but about one magnetic run in fifty ended in another state."}, "notes": ["A learned potential took the relaxation's first steps, and DFT finished it. No distortion of lower symmetry was looked for, except any that an order of spins or orbitals brings, so the crystal may be unstable against one.", "The hull is built from a list of measured and predicted phases of these elements, in the same method. Most of those were relaxed by a learned potential and then loosely by DFT, which in a few left the potential's cell as it was.", "A label such as O1 counts that element's sites, in the structure's order.", "The formation energy is relative to bcc Ba, fcc Al and O₂ molecules.", "The gap in r²SCAN is typically 20 to 30% too narrow, by our tests."], "structure": {"cell": {"a": 8.808, "b": 9.124, "c": 5.172}, "sites": [["Ba", "4b", 0.25, 0.003, 0], ["Al", "8c", 0.0546, 0.3303, 0.0111], ["O", "4a", 0, 0, 0.6385], ["O", "4b", 0.25, 0.3181, 0.066], ["O", "8c", 0.0252, 0.3191, 0.6759]], "relaxed_in": "r²SCAN", "before_relaxation": {"source": "a calculated one from the Open Quantum Materials Database", "space_group": "Ama2", "cell": {"a": 8.652, "b": 9.191, "c": 5.125}, "sites": [["Ba", "4b", 0.25, 0.0068, 0], ["Al", "8c", 0.054, 0.3292, 0.0133], ["O", "4a", 0, 0, 0.6347], ["O", "4b", 0.25, 0.3128, 0.0902], ["O", "8c", 0.0352, 0.3181, 0.6721]]}}, "values": {"formation_energy_eV_per_atom": -3.326, "energy_above_hull_meV_per_atom": 0, "cohesive_energy_eV_per_atom": 6.27, "band_gap_eV": 4.54, "gap_is_direct": true, "least_direct_gap_eV": 4.54, "density_g_per_cm3": 4.08, "volume_Å3_per_atom": 14.85, "magnetic_order": "none", "dimensions_of_bonding": 3, "is_polar": true, "nearest_neighbours_Å": {"Al–O": 1.75, "Ba–O": 2.75}, "neighbours": {"Ba": "9 O at 2.75 to 3.38 Å [4 more O at 3.88 to 3.97 Å]", "Al": "4 O (3 at 1.75 and 1 at 1.76 Å) [AlO₄ tetrahedron, angles 105 to 113°]", "O1": "2 Al at 1.75 Å (136° apart) and 2 Ba at 2.89 Å", "O2": "2 Al at 1.75 Å (160° apart) and 3 Ba (1 at 2.81, 1 at 2.89 and 1 at 3.38 Å)", "O3": "2 Al at 1.75 and 1.76 Å (126° apart) and 2 Ba at 2.75 and 3.06 Å"}, "shortest_distances_of_other_pairs_Å": {"Al–Al": 3.12, "Ba–Al": 3.44}, "lowest_mixture_of_other_formulas": [{"formula": "Ba2Al6O11", "space_group": "Pnnm", "share_of_atoms": 0.543, "formation_energy_eV_per_atom": -3.328, "structure_is_by_analogy": true}, {"formula": "Ba3Al4O9", "space_group": "P-1", "share_of_atoms": 0.457, "formation_energy_eV_per_atom": -3.273, "structure_is_by_analogy": true}], "energy_above_that_mixture_meV_per_atom": -23}, "measured": ["Measured on BaAl2O4 (P63): band gap 5.8 eV (approximate).", "Measured on BaAl2O4 (P63): density 3.99 g/cm³.", "Measured on BaAl2O4 (P63): formation enthalpy -2324 kJ/mol (298 K, Kubaschewski's thermochemical tables).", "Measured on BaAl2O4 (P63): formation enthalpy -2327.6 kJ/mol (298 K).", "Measured on BaAl2O4 (P63): optical gap 6.5 eV (roughly, at 10 K, by ultraviolet excitation spectroscopy, on a powder).", "Measured on BaAl2O4 (P6322): volume 14.82 Å³/atom (diffraction)."], "notes_on_the_results": {"notes": ["Through its 9 O, Ba shares faces with 2 Ba, edges with 6 Al, and corners with 6 Ba and 6 Al. Through its 4 O, Al shares edges with 3 Ba, and corners with 3 Ba and 4 Al (Al–O–Al 126 to 160°).", "Another structure of this formula, a measured one (COD 2002225) in space group P6_3, is level with the crystal, and has nearly the same volume.", "No moments survive from a start with parallel spins.", "The band gap is direct, at Γ."]}, "run_times": {"relaxation_and_ground_state": ["The learned potential PET-MAD, first guess at the structure, which DFT may not use (14 atoms): 13 s on 4 vCPUs (Intel Xeon).", "r²SCAN single point, 2 runs (14 atoms): 9 s (48 k-points, spin-polarised) and 19 s (180 k-points) on 4 vCPUs (AMD EPYC).", "r²SCAN relaxation (14 atoms, 48 k-points, 5 steps): 9 s on 4 vCPUs (AMD EPYC).", "r²SCAN single point with band energies, 2 runs (14 atoms, 48 k-points): 8 s (bands at 10 k-points) and 22 s (bands at 55 k-points) on 4 vCPUs.", "Together these used 5.3 vCPU-minutes."]}}